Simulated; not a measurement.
{"formula": "La2Ir3ZnAs4", "space_group": "P-4m2", "property": "plasma frequency and Fermi velocity", "method": {"name": "r²SCAN", "program": "The DFT code and BoltzTraP2 26.3.1", "known_error": "In our tests on 28 metals, its plasma frequencies missed the measured ones by 13% in the median and were mostly too high, most of all in the magnets Fe and FeSn, at 1.7 and 2.6 times the measured."}, "notes": ["BoltzTraP2 interpolated the bands from 276 irreducible k-points. The sums over the Fermi surface are at 300 K, without spin–orbit coupling. The plasma frequency is Drude's, unscreened. All electrons are taken to have one mean free path λ, which isn't calculated. Correlations that make electrons heavier are left out."], "structure": {"cell": {"a": 4.385, "c": 9.915}, "sites": [["La", "2g", 0, 0.5, 0.2559], ["Ir", "1a", 0, 0, 0], ["Ir", "2g", 0, 0.5, 0.6132], ["Zn", "1b", 0.5, 0.5, 0], ["As", "1c", 0.5, 0.5, 0.5], ["As", "1d", 0, 0, 0.5], ["As", "2g", 0, 0.5, 0.8632]], "relaxed_in": "r²SCAN", "starting_structure": "a calculated one from the Alexandria database"}, "values": {"plasma_frequency_eV": 4.12, "rms_fermi_velocity_1e5_m_per_s": 5.87, "resistivity_times_mean_free_path_1e-16_ohm_m2": 17.6, "lowest_plasma_frequency_eV": 3.21, "highest_plasma_frequency_eV": 4.5, "resistivity_times_mean_free_path_along_best_axis_1e-16_ohm_m2": 15.1, "resistivity_times_mean_free_path_along_worst_axis_1e-16_ohm_m2": 26.5}, "ground_state": {"method": "r²SCAN", "program": "dft", "energy_above_hull_meV_per_atom": 97, "magnetic_order": "none"}, "notes_on_the_results": {"notes": ["The plasma frequency is 4.50 eV in the ab plane and 3.21 along c, with a root mean square of 4.12. On their own k-mesh, these sums have 0.36 states per eV and atom at the Fermi level.", "The resistivity times λ is 15.1 × 10⁻¹⁶ Ω m² in the ab plane and 26.5 along c, with a harmonic mean of 17.6."]}, "run_times": {"this_property": ["r²SCAN single point with band energies (10 atoms, 256 k-points, bands at 50 k-points): 30 s on 4 vCPUs (AMD EPYC).", "r²SCAN single point with band energies, 4 runs (10 atoms, 256 k-points): from 17 s (bands at 126 k-points) to 31 s (bands at 320 k-points) on 16 vCPUs (AMD EPYC), summing to 95 s.", "BoltzTraP2, band interpolation and Boltzmann transport, 3 runs (10 atoms, 5 bands): from 5 s (50 irreducible k-points) to 5 s (276 irreducible k-points) on 4 vCPUs (AMD EPYC), summing to 15 s.", "Together these used 28 vCPU-minutes."]}}